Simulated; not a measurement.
{"formula": "Rb4Ag3F10", "space_group": "I4/mmm", "property": "Bader charges", "method": {"name": "r²SCAN, with Bader's analysis of the density", "program": "our DFT code", "known_error": "In our tests on over 100 crystals, our DFT code's and VASP's mean charges of an element differed by 0.01 e in the median, and by about 0.3 e at most, in perchlorates, where our DFT code's match a calculation with all the electrons."}, "notes": ["Sites are numbered by element in the order of the structure's list, and are given only where an element's atoms differ by 0.05 e or more.", "A Bader charge is not an oxidation state: in a salt it's usually smaller, and in an alloy it also counts how the atoms share the space.", "Our own script averages the atoms' charges, and gives any maximum of the density on a bond between two like atoms of a non-metal or metalloid to those atoms.", "Electrons between the atoms, as in an electride, count as an atom's unless the density has a maximum there.", "The remaining notes are on the crystal's structure and ground state.", "Without a U, r²SCAN can turn an insulating oxide or halide with moments into a metal.", "r²SCAN can give a metal moments that are too large, or that the real one lacks, and can choose the wrong order."], "caution": "The crystal's structure or ground state is in some doubt; see the notes after the results.", "values": {"mean_charges_e": {"Rb": 0.91, "Ag": 1.21, "F": -0.73}, "charges_of_unlike_sites_e": {"F1": -0.72, "F2": -0.7, "F3": -0.78, "F4": -0.72}, "mean_basin_volumes_Å3": {"Rb": 25.3, "Ag": 14.1, "F": 15.0}}, "structure": {"cell": {"a": 4.366, "c": 31.028}, "sites": [["Rb", "4e", 0, 0, 0.2983], ["Rb", "4e", 0, 0, 0.4313], ["Ag", "2a", 0, 0, 0], ["Ag", "4e", 0, 0, 0.1395], ["F", "4c", 0, 0.5, 0], ["F", "4e", 0, 0, 0.0698], ["F", "4e", 0, 0, 0.2099], ["F", "8g", 0, 0.5, 0.138]], "relaxed_in": "r²SCAN", "starting_structure": "a calculated one from the Alexandria database"}, "ground_state": {"method": "r²SCAN", "program": "our DFT code", "energy_above_hull_meV_per_atom": 2, "magnetic_order": "ferrimagnetic", "kind_of_order_is_decided_in_this_method": false}, "notes_on_the_results": {"notes": ["The remaining notes are on the crystal's structure and ground state.", "The magnetic order is undecided, since the lowest states are too close to rank with confidence."]}, "run_times": {"this_property": ["Our DFT code, r²SCAN single point with Bader charges (17 atoms, 392 k-points, spin-polarised): 50 s on 16 vCPUs (Intel Xeon)."]}}